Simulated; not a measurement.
{"formula": "CuNiFe4O8", "space_group": "C2/m", "property": "surface energy and band edges", "of": {"face": "(1 0 0)", "termination": "half a plane of Fe2O2, with O at 0.19 Å beneath it as cut"}, "method": {"name": "r²SCAN+U (U = 2.4 eV on Ni and 2.5 eV on Fe) on a slab, with HSE06 for the band edges that are marked so", "program": "dft", "known_error": "Magnets with a gap are untested, and on ten faces of other crystals ionisation energies were on average 0.8 eV too low in r²SCAN and 0.4 eV off in HSE06, and up to 1.7 and 1.1 too low. No slab in those tests had a U."}, "notes": ["The slab was started in the crystal's magnetic order, and no other was tried at the face.", "The moments are sizes, for each element's outermost atoms, however deep those lie. Each is within a sphere whose radius is about 0.4 of its atom's shortest bond, so a change in that bond at the face changes the value by that alone.", "The cut leaves half of one plane on each side, and a face that ends in a whole plane can have very different values.", "The cut breaks 17.5 Fe–O (2.00 to 2.04 Å), 5.8 Cu–O (2.31 Å) and 5.8 Ni–O (2.10 Å) bonds per nm², for the two new faces together.", "With a U, the d or f electrons at a face may have several states, and no other was sought.", "The slab is bare and stoichiometric. A learned potential (PET-OMat) chose its cut and starting positions, from which r²SCAN+U relaxed it, with its middle held. A reconstruction may have been missed.", "The remaining notes are on the crystal's structure and ground state.", "r²SCAN binds monovalent Cu in oxides too weakly against divalent Cu and the metal, by about 0.1 eV for each Cu atom in our test against measurement. So it makes Cu₂O unstable against CuO and Cu, though the real one is stable.", "r²SCAN+U can choose the wrong magnetic order, or give one to a crystal that really has none."], "caution": "Some of these results are doubtful; see the notes after them.", "structure": {"cell": {"a": 10.383, "b": 5.872, "c": 5.84, "beta": 124.52}, "sites": [["Cu", "2a", 0, 0, 0], ["Ni", "2c", 0, 0, 0.5], ["Fe", "4e", 0.25, 0.25, 0], ["Fe", "4i", 0.3843, 0, 0.6388], ["O", "4i", 0.2452, 0, 0.7548], ["O", "4i", 0.2695, 0, 0.2504], ["O", "8j", 0.0119, 0.2356, 0.7718]], "relaxed_in": "r²SCAN+U (U = 2.4 eV on Ni and 2.5 eV on Fe)", "starting_structure": "a calculated one from the Materials Project", "slab": {"atoms": 70, "thickness_A": 21.4, "surface_cell": {"a": 5.84, "b": 5.87, "gamma": 90.0}}}, "values": {"surface_energy_J_per_m2": 1.31, "ionisation_energy_eV": 7.2, "electron_affinity_eV": 6.36, "ionisation_energy_hse06_eV": 8.51, "electron_affinity_hse06_eV": 6.03, "gap_at_face_eV": 0.85, "tensile_surface_stress_averaged_over_directions_N_per_m": 0.4, "outer_atoms_move_out_from_slab_middle_A": {"Fe": -0.61, "O": 0.14}, "moment_within_spheres_of_topmost_atoms_μB": {"Fe": 3.47, "Cu": 0.63, "Ni": 1.66}, "their_moment_within_spheres_in_the_crystal_μB": {"Fe": 3.95, "Cu": 0.62, "Ni": 1.65}}, "ground_state": {"method": "r²SCAN+U", "program": "dft", "energy_above_hull_meV_per_atom": 20, "magnetic_order": "ferrimagnetic"}, "notes_on_the_results": {"notes": ["Relaxing forms new Fe–O bonds of 2.06 Å in place of severed ones.", "It moves Fe atoms by up to 1.6 Å, so the values are of a face that has rearranged, and may no longer end as it was cut.", "Another cut of this face, which the learned potential puts about as low or lower, wasn't calculated to the end or failed a check.", "The remaining notes are on the crystal's structure and ground state.", "The crystal has moments on Cu, which has no U, and in our tests on such compounds the gap in r²SCAN+U was typically a third of HSE06's."]}, "run_times": {"this_property": ["The learned potential PET-OMat, first guess at the structure, which DFT may not use (14 atoms): 11 s on 4 vCPUs (AMD EPYC).", "The learned potential PET-OMat, screening and relaxations of candidate slabs, 3 runs (at most 96 atoms): from 1.8 min (1 face) to 3.9 min (12 faces) on 16 vCPUs (Intel Xeon), summing to 8.8 min.", "r²SCAN+U single point, 28 runs (spin-polarised): from 13 s (14 atoms, 200 k-points) to 35 min (140 atoms, 60 k-points, cell with vacuum) on 16 vCPUs, summing to 2.9 h.", "r²SCAN+U single point, 4 runs (140 atoms, spin-polarised, cell with vacuum): from 21 min (49 k-points) to 58 min (60 k-points) on 32 vCPUs, summing to 2.5 h.", "r²SCAN+U relaxation in a fixed cell, 13 runs (spin-polarised, cell with vacuum): from 53 s (42 atoms, 16 k-points, 6 steps) to 20 min (140 atoms, 28 k-points, 6 steps) on 16 vCPUs, summing to 75 min.", "r²SCAN+U relaxation in a fixed cell (140 atoms, 28 k-points, spin-polarised, cell with vacuum, 7 steps): 38 min on 32 vCPUs (Intel Xeon).", "HSE06 single point, 4 runs (spin-polarised): from 26 s (14 atoms, 48 k-points) to 18 min (42 atoms, 16 k-points, cell with vacuum) on 16 vCPUs (Intel Xeon), summing to 35 min.", "HSE06 single point, 2 runs (84 atoms, 8 k-points, spin-polarised, cell with vacuum): 20 to 28 min each on 32 vCPUs (Intel Xeon).", "r²SCAN+U single point with band energies, 2 runs (14 atoms, bands at 1 k-point, spin-polarised): 11 s (48 k-points) and 37 s (5×5×5 k-mesh) on 4 vCPUs (Intel Xeon).", "r²SCAN+U single point with band energies (70 atoms, 25 k-points, bands at 28 k-points, spin-polarised, cell with vacuum): 8.0 min on 16 vCPUs (Intel Xeon).", "Together these used 204 vCPU-hours.", "These runs were for 6 cuts of its faces together."]}}